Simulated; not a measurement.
{"material": "amorphous SiO₂/largely crystalline HfO₂ with an oxide layer of 50% Hg and 50% Zr", "family": "dipole layers between amorphous silica and largely crystalline hafnia", "design": {"dopant": "Zr", "codopant": "Hg", "share": 50}, "added_cations_1e14_per_cm2": {"Hg": 3.63, "Zr": 3.63}, "method": "Learned potentials made this structure. NEP89 quenched the two films, and PET-MAD relaxed them, and then, with every mass set to 25 u, melted the middle of the stack at 5000 K, held it at 3200 K for 4.5 ps, cooled it to 1400 K in 9 ps and then to 100 K, and relaxed it. r²SCAN at 500 eV (PAW, Γ point, dipole correction) then relaxed it for up to 12 steps, towards 0.12 eV/Å. Atoms tagged 0 stayed where the potentials put them, and those tagged 2 moved as one body. The undoped stacks' and crystalline oxides' values were calculated beforehand in the DFT code, with the same PAW files. A threshold shift is the vacuum step of a blank, which is the same stack with a layer of HfO₂, less this stack's.", "check_against_measurements": "This method missed its check: for six elements, differences between mean shifts were 0.32 V off, where 0.25 was allowed and predicting no change gives 0.44. That supports a large change's direction, and not its size. The other quantities are unchecked. No measured shift was compared for Hg. No measured shift was compared for Zr.", "limits": "There is no silicon channel, gate metal or fixed charge, and the layer was put at the interface by hand. The potentials have no explicit long-range electrostatics. PET-MAD's energies favour large dipoles more than r²SCAN's do, so it probably exaggerates differences between layers. The slab's free faces can set its gap. The melt's height is fixed by an assumed volume for each oxide, which the added thickness mostly repeats.", "note": "This is one small glass. Its step scatters from glass to glass by 0.6 to 1.2 V, depending on the layer, so only the mean of many is a prediction. A state's shares are as the DFT code divides it among the atoms, and another division would give other shares.", "zero_of_the_shifts": "The blank only adds HfO₂ to HfO₂, which should shift nothing, yet its vacuum step lies 0.26 ± 0.05 V from that of the stack with no layer, for an unknown cause. So the zero of these shifts is unsure by about that much, and those from the blank were mostly more negative than the measured ones.", "r2SCAN": {"vacuum_step_hafnia_less_silica_eV": -0.611, "slab_gap_eV": 2.915, "highest_filled_state_shares": {"Si": 0.0, "O": 0.95, "Hf": 0.05, "Zr": 0.0, "Hg": 0.0}, "lowest_empty_state_shares": {"Si": 0.02, "O": 0.51, "Hf": 0.04, "Zr": 0.08, "Hg": 0.34}, "threshold_shift_V": -1.221, "largest_force_left_eV_per_angstrom": 0.097, "dopants": {"Hg": {"effective_coordination_number": 2.28, "oxygen_bond_angstrom": 2.044, "share_of_its_oxygens_on_Si": 0.44, "share_of_its_oxygens_on_Hf": 0.56}, "Zr": {"effective_coordination_number": 5.25, "oxygen_bond_angstrom": 2.082, "share_of_its_oxygens_on_Si": 0.47, "share_of_its_oxygens_on_Hf": 0.53}}, "Si_O_Si_bridges": 42, "oxygens_on_one_Si": 12, "O_O_bonds": 0}, "structure_from_the_learned_potentials": {"cell_angstrom": [10.5, 10.5, 29.0], "elements": "Si O O O O Si O Si O O O O O O O O Si O O O O Si Si O Si Si Si Si O O O O O O O O O Si O O O Si Si O O O Si O Si Si Si Si O O Si O O O O O O O Si Si O O Si Si O Si O O Hf O O O Hf O O Hf O Hf Hf Hf O O O Hf Hf Hf O O O O O O O O O O O Hf O Hf Hf O O O Hf Hf O Hf O Hf O O O O O Hf Hf O O O O O Hf O O O O Hf Hf O Hf O O O O O O O Hf Hf Zr Zr O O Hg O Zr O Zr O O O Hg O O O Hg O Hg O", "tags": "11111001100110100000000001110111011111111100100110011011011010110000000121211111112121121212121212212222112111111121222221222111221221112222122211111111111111111111", "positions_angstrom": [[2.564, 9.682, 10.978], [5.989, 3.625, 11.272], [6.235, 10.188, 16.24], [2.425, 8.058, 11.171], [3.967, 10.283, 10.419], [8.188, 0.898, 6.819], [1.486, 5.811, 5.17], [3.246, 1.414, 13.036], [2.068, 5.351, 12.097], [5.612, 6.841, 7.167], [10.018, 4.666, 8.43], [8.411, 3.489, 10.28], [9.71, 1.735, 14.255], [2.063, 1.444, 7.79], [8.766, 9.258, 10.348], [3.98, 1.221, 5.842], [5.26, 0.381, 6.412], [0.76, 6.857, 7.486], [5.217, 0.581, 8.013], [10.128, 4.132, 5.923], [8.543, 2.496, 7.146], [6.962, 6.324, 7.965], [1.515, 7.2, 6.08], [6.756, 0.891, 6.007], [4.861, 9.972, 9.121], [1.565, 6.616, 11.178], [9.683, 2.498, 10.579], [7.715, 0.318, 16.556], [9.312, 0.175, 5.845], [4.82, 1.775, 12.865], [7.618, 5.465, 12.064], [8.432, 4.098, 14.773], [3.102, 7.544, 6.293], [9.874, 9.455, 12.632], [8.799, 9.762, 15.991], [2.576, 10.458, 12.456], [6.253, 9.42, 9.726], [8.305, 2.516, 14.475], [1.443, 10.309, 10.019], [10.438, 1.806, 9.268], [6.765, 5.486, 9.416], [5.919, 3.021, 12.782], [1.259, 4.335, 5.884], [4.125, 8.691, 8.428], [1.534, 5.944, 9.717], [7.865, 5.227, 7.1], [2.407, 1.551, 6.16], [0.095, 7.03, 11.733], [10.248, 7.941, 13.032], [0.943, 5.465, 8.307], [9.067, 4.085, 7.179], [7.735, 9.165, 9.119], [4.1, 8.603, 14.132], [0.387, 9.993, 7.709], [8.744, 10.174, 11.704], [7.582, 1.815, 15.797], [1.448, 0.438, 5.464], [9.206, 1.193, 11.408], [5.681, 4.222, 13.885], [7.754, 7.709, 8.398], [0.249, 3.43, 11.404], [8.077, 10.421, 8.164], [7.24, 4.582, 10.734], [1.38, 3.889, 12.473], [0.643, 8.482, 5.527], [5.111, 9.277, 6.088], [0.287, 9.986, 6.086], [4.492, 8.036, 6.971], [2.027, 2.975, 5.426], [0.948, 0.635, 8.711], [1.867, 4.512, 7.387], [0.902, 3.93, 14.004], [8.451, 9.734, 22.291], [5.9, 7.542, 17.772], [4.57, 9.727, 23.777], [6.026, 6.913, 14.755], [9.917, 0.922, 19.606], [9.118, 7.252, 13.997], [8.704, 2.603, 20.087], [2.315, 6.109, 18.265], [5.902, 9.732, 19.624], [4.848, 8.038, 19.673], [0.616, 0.972, 23.388], [2.226, 9.753, 18.14], [7.336, 0.985, 22.008], [8.712, 6.226, 20.12], [1.181, 9.42, 16.365], [5.868, 0.98, 23.402], [7.488, 6.2, 18.315], [3.208, 6.218, 22.297], [3.412, 9.768, 20.163], [1.761, 9.72, 23.816], [6.054, 6.309, 19.915], [4.57, 6.221, 23.779], [3.55, 4.502, 18.291], [1.763, 6.217, 23.816], [0.706, 2.653, 19.877], [7.016, 6.233, 23.83], [1.766, 2.718, 23.815], [0.738, 6.401, 19.582], [4.62, 4.477, 21.814], [0.619, 7.97, 23.393], [4.617, 0.975, 21.816], [0.618, 4.47, 23.391], [2.295, 2.792, 18.48], [6.067, 2.781, 20.061], [4.574, 2.729, 23.771], [8.374, 0.946, 18.003], [7.356, 2.838, 18.519], [9.918, 8.013, 19.783], [8.145, 6.406, 16.23], [4.913, 0.923, 19.76], [1.074, 4.375, 18.06], [10.187, 4.485, 19.631], [9.863, 0.984, 21.804], [3.478, 2.705, 20.137], [9.868, 7.979, 21.809], [4.621, 7.97, 21.819], [9.821, 9.734, 23.762], [5.867, 4.48, 23.404], [8.454, 6.233, 22.297], [3.469, 6.204, 20.127], [7.339, 7.982, 22.011], [7.016, 2.731, 23.824], [7.013, 9.731, 23.821], [8.832, 9.769, 20.24], [4.939, 4.577, 19.742], [3.438, 0.884, 18.231], [2.09, 0.97, 22.0], [9.822, 6.228, 23.77], [6.254, 4.519, 18.061], [8.452, 2.734, 22.293], [3.206, 9.721, 22.298], [0.716, 6.771, 16.78], [4.877, 7.804, 16.096], [8.749, 4.421, 18.246], [9.865, 4.482, 21.808], [2.094, 7.968, 22.007], [7.338, 4.487, 22.013], [2.09, 4.469, 22.002], [3.079, 0.944, 14.589], [9.824, 2.73, 23.764], [5.869, 7.977, 23.406], [3.206, 2.722, 22.293], [2.355, 9.45, 14.708], [9.522, 7.858, 16.18], [7.31, 10.188, 12.401], [2.476, 2.672, 12.434], [0.808, 5.354, 15.355], [1.053, 8.078, 13.982], [7.52, 5.756, 14.125], [0.898, 1.206, 17.867], [4.523, 1.023, 16.45], [8.874, 7.876, 18.101], [3.334, 2.685, 16.497], [0.664, 9.582, 19.356], [5.778, 9.258, 13.184], [3.197, 7.994, 18.309], [3.694, 9.625, 16.4], [3.502, 6.379, 16.299], [0.144, 1.467, 15.999], [5.766, 1.653, 17.881], [4.264, 4.434, 15.583], [7.337, 2.346, 13.186]]}, "structure_after_r2SCAN": {"cell_angstrom": [10.5, 10.5, 29.0], "elements": "Si O O O O Si O Si O O O O O O O O Si O O O O Si Si O Si Si Si Si O O O O O O O O O Si O O O Si Si O O O Si O Si Si Si Si O O Si O O O O O O O Si Si O O Si Si O Si O O Hf O O O Hf O O Hf O Hf Hf Hf O O O Hf Hf Hf O O O O O O O O O O O Hf O Hf Hf O O O Hf Hf O Hf O Hf O O O O O Hf Hf O O O O O Hf O O O O Hf Hf O Hf O O O O O O O Hf Hf Zr Zr O O Hg O Zr O Zr O O O Hg O O O Hg O Hg O", "tags": "11111001100110100000000001110111011111111100100110011011011010110000000121211111112121121212121212212222112111111121222221222111221221112222122211111111111111111111", "positions_angstrom": [[2.561, 9.655, 10.93], [5.948, 3.628, 11.168], [6.212, 10.218, 15.998], [2.453, 8.035, 11.115], [3.953, 10.303, 10.395], [8.188, 0.898, 6.819], [1.486, 5.811, 5.17], [3.215, 1.42, 12.926], [2.052, 5.346, 12.078], [5.612, 6.841, 7.167], [10.018, 4.666, 8.43], [8.371, 3.455, 10.184], [9.701, 1.72, 14.062], [2.063, 1.444, 7.79], [8.767, 9.241, 10.34], [3.98, 1.221, 5.842], [5.26, 0.381, 6.412], [0.76, 6.857, 7.486], [5.217, 0.581, 8.013], [10.128, 4.132, 5.923], [8.543, 2.496, 7.146], [6.962, 6.324, 7.965], [1.515, 7.2, 6.08], [6.756, 0.891, 6.007], [4.861, 9.972, 9.121], [1.588, 6.6, 11.132], [9.661, 2.507, 10.529], [7.695, 0.332, 16.345], [9.312, 0.175, 5.845], [4.791, 1.795, 12.783], [7.639, 5.446, 11.957], [8.475, 4.101, 14.595], [3.102, 7.544, 6.293], [9.992, 9.475, 12.535], [8.785, 9.783, 15.781], [2.546, 10.446, 12.384], [6.252, 9.424, 9.728], [8.317, 2.526, 14.299], [1.432, 10.286, 9.993], [10.448, 1.819, 9.239], [6.73, 5.482, 9.375], [5.9, 3.032, 12.679], [1.259, 4.335, 5.884], [4.125, 8.691, 8.428], [1.615, 5.904, 9.683], [7.865, 5.227, 7.1], [2.407, 1.551, 6.16], [0.091, 7.026, 11.586], [10.272, 7.927, 12.898], [0.943, 5.465, 8.307], [9.067, 4.085, 7.179], [7.734, 9.164, 9.119], [4.074, 8.587, 13.95], [0.387, 9.993, 7.709], [8.79, 10.175, 11.686], [7.59, 1.846, 15.622], [1.448, 0.438, 5.464], [9.206, 1.194, 11.347], [5.7, 4.232, 13.778], [7.754, 7.709, 8.398], [0.188, 3.48, 11.354], [8.077, 10.421, 8.164], [7.222, 4.56, 10.662], [1.367, 3.869, 12.401], [0.643, 8.482, 5.527], [5.111, 9.277, 6.088], [0.287, 9.986, 6.086], [4.492, 8.036, 6.971], [2.027, 2.975, 5.426], [0.948, 0.635, 8.711], [1.867, 4.512, 7.387], [0.977, 3.844, 13.955], [8.448, 9.738, 22.072], [5.886, 7.548, 17.56], [4.567, 9.731, 23.558], [6.014, 6.938, 14.582], [9.897, 0.919, 19.394], [9.099, 7.288, 13.829], [8.701, 2.608, 19.86], [2.297, 6.115, 18.08], [5.888, 9.737, 19.407], [4.845, 8.037, 19.462], [0.613, 0.976, 23.169], [2.227, 9.744, 17.958], [7.333, 0.989, 21.789], [8.697, 6.232, 19.898], [1.137, 9.405, 16.176], [5.865, 0.984, 23.182], [7.48, 6.204, 18.098], [3.205, 6.222, 22.078], [3.399, 9.77, 19.936], [1.758, 9.724, 23.596], [6.046, 6.309, 19.698], [4.567, 6.226, 23.56], [3.524, 4.507, 18.093], [1.76, 6.221, 23.597], [0.702, 2.665, 19.677], [7.012, 6.238, 23.61], [1.762, 2.723, 23.596], [0.721, 6.4, 19.384], [4.617, 4.481, 21.594], [0.615, 7.974, 23.173], [4.613, 0.979, 21.597], [0.614, 4.474, 23.172], [2.275, 2.792, 18.288], [6.068, 2.794, 19.846], [4.57, 2.733, 23.551], [8.353, 0.944, 17.795], [7.341, 2.844, 18.3], [9.9, 8.014, 19.57], [8.154, 6.4, 16.033], [4.906, 0.928, 19.546], [1.052, 4.377, 17.846], [10.166, 4.486, 19.418], [9.86, 0.988, 21.585], [3.478, 2.706, 19.922], [9.865, 7.983, 21.589], [4.618, 7.974, 21.6], [9.818, 9.738, 23.543], [5.864, 4.484, 23.184], [8.45, 6.237, 22.078], [3.464, 6.213, 19.917], [7.335, 7.986, 21.792], [7.013, 2.735, 23.604], [7.01, 9.735, 23.602], [8.824, 9.774, 20.018], [4.932, 4.578, 19.529], [3.416, 0.884, 18.028], [2.086, 0.974, 21.781], [9.819, 6.232, 23.551], [6.233, 4.525, 17.829], [8.448, 2.738, 22.074], [3.203, 9.725, 22.079], [0.689, 6.782, 16.618], [4.827, 7.787, 15.916], [8.735, 4.423, 18.029], [9.862, 4.486, 21.588], [2.091, 7.973, 21.788], [7.335, 4.491, 21.794], [2.087, 4.474, 21.783], [3.025, 0.955, 14.469], [9.821, 2.734, 23.545], [5.866, 7.981, 23.187], [3.203, 2.726, 22.074], [2.325, 9.43, 14.54], [9.534, 7.892, 15.993], [7.413, 10.134, 12.471], [2.443, 2.64, 12.25], [0.772, 5.31, 15.253], [1.086, 7.982, 13.84], [7.521, 5.77, 14.012], [0.885, 1.203, 17.67], [4.494, 1.02, 16.254], [8.851, 7.892, 17.887], [3.321, 2.692, 16.32], [0.65, 9.573, 19.141], [5.802, 9.263, 13.146], [3.196, 7.985, 18.096], [3.661, 9.609, 16.209], [3.461, 6.361, 16.09], [0.142, 1.462, 15.805], [5.748, 1.658, 17.67], [4.237, 4.416, 15.432], [7.321, 2.347, 13.029]]}, "run_times": ["melt and quench of 2 cells with the learned potential PET-MAD, 64 runs (164 atoms): 2,432 to 6,068 s each on 4 vCPUs (AMD EPYC, Intel Xeon).", "r²SCAN relaxation, 117 runs (164 atoms): 139 to 2,108 s each on 16 vCPUs (AMD EPYC, Intel Xeon).", "HSE06 single point, 2 runs (164 atoms): 415 to 482 s each on 16 vCPUs (AMD EPYC)."]}